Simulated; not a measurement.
{"formula": "CrPd12Sb3", "space_group": "P4/mmm", "property": "Mössbauer parameters", "of": {"nucleus": "121Sb"}, "method": {"name": "r²SCAN", "program": "dft", "known_error": "In our tests its isomer shifts missed 16 measured ones by 0.5 mm/s on average, and its quadrupole couplings missed 83 measured ones of various elements, three of them Sb's, by 10% in the median."}, "notes": ["The parameters are for atoms at rest. Velocities are for the γ ray of 37.13 keV. The coupling is eQVzz, for the ground level's tabulated quadrupole moment Q of −543 mb (Stone, IAEA, INDC(NDS)-0833, 2021). A site's number counts its element's sites in the structure's order.", "The hyperfine field rests on the calculated magnetic order, leaves out its orbital and dipolar parts, and isn't given as a value. At Sb in Pd₂MnSb it was 15% too large (Phys. Rev. C 13, OSTI 7362589).", "The isomer shift is against InSb, from the density at the nucleus by a straight line that is fitted to the measured shifts of 16 sites. In our tests that line put InSb itself at +0.47 mm/s, and not at zero. How well it ranks similar crystals hasn't been tested.", "Spin–orbit coupling is left out, which can move the gradients at and beside Sb. In our tests it moved some heavy elements' by next to nothing, and Bi's in Bi₂Se₃ by over half.", "The gradients are those of the magnetic state, whose order, uneven filling of the orbitals or slight distortion can give a site a gradient or an asymmetry that the structure's symmetry forbids.", "The remaining notes are on the crystal's structure and ground state.", "r²SCAN puts the magnetic metals Cr, Fe and Co too low in energy beside many of their compounds, so one that has been made can seem unstable, most of all where that element is among its competing phases.", "r²SCAN can give a metal moments that are too large, or that the real one lacks, and can choose the wrong order."], "caution": "Some of these results are doubtful; see the notes after them.", "structure": {"cell": {"a": 3.992, "c": 15.974}, "sites": [["Cr", "1a", 0, 0, 0], ["Pd", "1c", 0.5, 0.5, 0], ["Pd", "1d", 0.5, 0.5, 0.5], ["Pd", "2h", 0.5, 0.5, 0.2513], ["Pd", "4i", 0, 0.5, 0.1211], ["Pd", "4i", 0, 0.5, 0.3747], ["Sb", "1b", 0, 0, 0.5], ["Sb", "2g", 0, 0, 0.2389]], "relaxed_in": "r²SCAN", "starting_structure": "a calculated one from the Alexandria database"}, "values": {"sites": {"Sb1": {"isomer_shift_mm_per_s": 0.49, "quadrupole_coupling_mm_per_s": -0.07, "Vzz_1e21_V_per_m2": 0.162, "asymmetry": 0, "Vzz_axis": "along c", "contact_hyperfine_field_T": null}, "Sb2": {"isomer_shift_mm_per_s": 0.6, "quadrupole_coupling_mm_per_s": 0.2, "Vzz_1e21_V_per_m2": -0.45, "asymmetry": 0, "Vzz_axis": "along c", "contact_hyperfine_field_T": null}}, "mean_isomer_shift_mm_per_s": 0.57}, "ground_state": {"method": "r²SCAN", "program": "dft", "energy_above_hull_meV_per_atom": 38, "magnetic_order": "antiferromagnetic"}, "notes_on_the_results": {"notes": ["At Sb1 the calculation gives a contact hyperfine field of zero.", "At Sb2, a coarser mesh of k-points changes the quadrupole coupling by 0.05 mm/s.", "At Sb2 the calculation gives a contact hyperfine field of size 18.3 T.", "By Löwdin's projections, Sb1's valence shell holds 1.62 s and 3.07 p electrons, of which the p orbital along the axis of Vzz holds 1.02 electrons, and the two across it 1.03 each on average; Sb2's valence shell holds 1.62 s and 3.13 p electrons, of which the p orbital along the axis of Vzz holds 1.05 electrons, and the two across it 1.04 each on average. These counts move charge from anions to cations, so they compare only between sites with like neighbours, and to about 0.03 electron. In our tests an imbalance of under 0.2 electron followed the gradient poorly. In a few test crystals an s electron was worth about −19 mm/s of shift, and a p electron +1."]}, "run_times": {"this_property": ["r²SCAN single point with electric field gradients, 2 runs (32 atoms, spin-polarised): 86 s (243 k-points) and 2.2 min (128 k-points) on 16 vCPUs.", "r²SCAN single point (32 atoms, 324 k-points, spin-polarised): 3.7 min on 16 vCPUs (AMD EPYC).", "Together these used 2.0 vCPU-hours."]}}